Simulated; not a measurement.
{"formula": "Hf5ZrZn4", "space_group": "P4/mmm", "property": "orbital make-up of the electronic states", "method": {"name": "r²SCAN, with Löwdin's projections of the states", "program": "our DFT code", "known_error": "In our tests on 61 crystals, our DFT code and VASP agreed within 0.05 eV on a centre and 1 point on a share nine times in ten, but another choice of orbitals often changes a share by 10 to 60% of itself, and typically moves a centre by 0.1 eV, or by 0.3 for an early metal's d and 0.7 for a metal's p."}, "notes": ["Our DFT code projects the states on free atoms' orbitals, made orthogonal by Löwdin's method, and our own script averages over energy, so counts and shares are approximate.", "A shell's centre is the mean energy of the middle 80% of its filled states, over all its element's atoms, and its marks are the means around their 10% and 90% points. Its count includes its share of the bonds, so a formally empty shell has one too.", "In our tests against measurement (in arXiv:1505.05245 and arXiv:2007.11150), r²SCAN put the d states of Zn and Cd 1.6 to 3.2 eV too high.", "Energies are from the Fermi level, and states are counted down to −17 eV. A shell may have gaps between its marks, so its centre is a mean and needn't be a level. Weight in a distant band can pull a mark far out, and the centre too.", "Densities of states are of both spins, and are converged to about 5%, except beside narrow peaks and in dips. Those at the Fermi level are averaged over about 0.1 eV, so beside a steep edge they take in its tail.", "The rest of the states lies in shells that aren't named, such as most elements' outer s, or in no orbital, as between the atoms. Most metals' empty p shells aren't projected on, so their neighbours' counts and shares take in part of that weight.", "These states are calculated without spin–orbit coupling, which would split Hf 5d."], "structure": {"cell": {"a": 3.26, "c": 17.644}, "sites": [["Hf", "1a", 0, 0, 0], ["Hf", "2g", 0, 0, 0.1879], ["Hf", "2g", 0, 0, 0.379], ["Zr", "1d", 0.5, 0.5, 0.5], ["Zn", "2h", 0.5, 0.5, 0.0937], ["Zn", "2h", 0.5, 0.5, 0.2821]], "relaxed_in": "r²SCAN", "starting_structure": "a calculated one from the Alexandria database"}, "values": {"filled_shells": {"Hf 5d": {"electrons_per_atom": 3.4, "centre_eV": -1.89, "lower_mark_eV": -5.2, "upper_mark_eV": -0.4}, "Zr 4d": {"electrons_per_atom": 3.2, "centre_eV": -1.48, "lower_mark_eV": -2.9, "upper_mark_eV": -0.4}, "Zn 3d": {"electrons_per_atom": 9.9, "centre_eV": -7.46, "lower_mark_eV": -7.7, "upper_mark_eV": -7.2}}, "states_at_the_fermi_level_per_eV_per_atom": 0.47, "mean_states_per_eV_per_atom_in_ranges_from_the_fermi_level": {"−1.5 to 0 eV": 0.78, "−0.3 to 0 eV": 0.54, "0 to 0.3 eV": 0.52, "0 to 1.5 eV": 0.73}, "shares_at_the_fermi_level_percent": {"Hf 5d": 64, "Zr 4d": 14, "Zn 3d": 1, "the rest": 21}, "states_at_the_fermi_level_per_eV_per_atom_of_its_element": {"Hf 5d": 0.6, "Zr 4d": 0.69, "Zn 3d": 0.01}}, "ground_state": {"method": "r²SCAN", "program": "our DFT code", "energy_above_hull_meV_per_atom": 56, "magnetic_order": "none"}, "notes_on_the_results": {"notes": ["Within 1.5 eV of the Fermi level the density of states, per eV and atom and averaged over about 0.1 eV, is highest (1.26) at −0.70 eV. It stays above half of that from −1.28 to −0.23 eV. Within 1.5 eV of the Fermi level it is lowest (0.46) at −0.05 eV."]}, "run_times": {"this_property": ["Our DFT code, r²SCAN single point with density of states (10 atoms, 363 k-points, 1,600-point k-mesh for the density of states): 31 s on 16 vCPUs (Intel Xeon)."]}}